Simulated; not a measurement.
{"formula": "Hf2ZrIr2In3", "space_group": "Amm2", "property": "relaxed structure and formation energy", "method": {"name": "r²SCAN", "program": "dft", "known_error": "On alloys and other crystals with few anions or none in our tests, it missed measured formation enthalpies by 0.05 eV per atom and volumes by 1.5% on average. Its competing phases and elements may have used any of our builds. Put on one zero, their energies agreed within 0.13 meV per atom in nine of ten, but about one magnetic run in fifty ended in another state."}, "notes": ["A learned potential took the relaxation's first steps, and DFT finished it. No distortion of lower symmetry was looked for, except any that an order of spins or orbitals brings, so the crystal may be unstable against one.", "The values with spin–orbit coupling rest on a further run, with no atom moved. All the others leave it out.", "The hull is built from a list of measured and predicted phases of these elements, in the same method. Most of those were relaxed by a learned potential and then loosely by DFT, which in a few left the potential's cell as it was.", "In our tests the cohesive energies of 22 transition metals missed by 0.4 eV per atom on average, and a compound carries its elements' errors in proportion.", "The states at the Fermi level are averaged over about 0.1 eV.", "A label such as In1 counts that element's sites, in the structure's order.", "Our list of phases has no other structure of this formula, so none was compared."], "structure": {"cell": {"a": 3.265, "b": 12.998, "c": 7.489}, "sites": [["Hf", "4d", 0, 0.2113, 0], ["Zr", "2a", 0, 0, 0.3676], ["Ir", "4e", 0.5, 0.168, 0.2882], ["In", "2b", 0.5, 0, 0.0205], ["In", "4e", 0.5, 0.1155, 0.674]], "relaxed_in": "r²SCAN", "before_relaxation": {"source": "a calculated one from the Open Quantum Materials Database", "space_group": "Amm2", "cell": {"a": 3.273, "b": 13.081, "c": 7.525}, "sites": [["Hf", "4d", 0, 0.2114, 0], ["Zr", "2a", 0, 0, 0.3683], ["Ir", "4e", 0.5, 0.1686, 0.2878], ["In", "2b", 0.5, 0, 0.0208], ["In", "4e", 0.5, 0.1155, 0.6738]]}}, "values": {"formation_energy_eV_per_atom": -0.705, "energy_above_hull_meV_per_atom": 0, "cohesive_energy_eV_per_atom": 5.69, "band_gap_eV": 0.0, "states_at_fermi_level_per_eV_per_atom": 0.31, "unenhanced_sommerfeld_coefficient_mJ_per_K2_per_mol_of_atoms": 0.74, "density_g_per_cm3": 12.3, "volume_Å3_per_atom": 19.86, "magnetic_order": "none", "formation_energy_with_spin_orbit_eV_per_atom": -0.706, "band_gap_with_spin_orbit_eV": 0.0, "states_at_fermi_level_with_spin_orbit_per_eV_per_atom": 0.32, "dimensions_of_bonding": 3, "is_polar": true, "nearest_neighbours_Å": {"Hf–Ir": 2.76, "Zr–Ir": 2.79, "Ir–In": 2.94}, "neighbours": {"Hf": "4 Ir at 2.76 Å, 6 In (2 at 3.07, 2 at 3.19 and 2 at 3.20 Å) and 2 Hf at 3.26 Å", "Zr": "4 Ir at 2.79 Å, 6 In (2 at 3.07 and 4 at 3.19 Å) and 2 Zr at 3.26 Å", "Ir": "4 Hf at 2.76 Å, 2 Zr at 2.79 Å, 3 In (1 at 2.94, 1 at 2.96 and 1 at 2.97 Å) and 2 Ir at 3.26 Å", "In1": "2 Ir at 2.96 Å, 4 In (2 at 3.00 and 2 at 3.26 Å), 2 Zr at 3.07 Å and 4 Hf at 3.20 Å", "In2": "2 Ir at 2.94 and 2.97 Å, 4 In (2 at 3.00 and 2 at 3.26 Å), 4 Hf (2 at 3.07 and 2 at 3.19 Å) and 2 Zr at 3.19 Å"}, "shortest_distances_of_other_pairs_Å": {"Hf–Zr": 3.88}, "lowest_mixture_of_other_formulas": [{"formula": "Hf3Ir2In3", "space_group": "P-62m", "share_of_atoms": 0.667, "formation_energy_eV_per_atom": -0.692, "structure_is_from": "OQMD"}, {"formula": "Zr3Ir2In3", "space_group": "P-62m", "share_of_atoms": 0.333, "formation_energy_eV_per_atom": -0.732, "structure_is_from": "OQMD"}], "energy_above_that_mixture_meV_per_atom": 0}, "notes_on_the_results": {"notes": ["The formation energy is relative to hcp Hf, ω-Zr (lower in r²SCAN than its usual form), fcc Ir and tetragonal In.", "No lower state came from starting with parallel spins."]}, "run_times": {"relaxation_and_ground_state": ["The learned potential PET-MAD, first guess at the structure, which DFT may not use (8 atoms): 14 s on 4 vCPUs (AMD EPYC).", "r²SCAN single point, 5 runs (8 atoms): from 16 s (192 k-points, light settings) to 43 s (600 k-points) on 4 vCPUs (AMD EPYC), summing to 2.2 min.", "r²SCAN relaxation (8 atoms, 240 k-points, 6 steps): 16 s on 16 vCPUs (AMD EPYC).", "r²SCAN single point with band energies (8 atoms, 288 k-points, bands at 227 k-points): 16 s on 16 vCPUs (AMD EPYC).", "r²SCAN single point with density of states (8 atoms, 144 k-points, 1,152-point k-mesh for the density of states): 14 s on 16 vCPUs (AMD EPYC).", "r²SCAN+SOC single point with density of states (8 atoms, 144 k-points, 1,152-point k-mesh for the density of states): 46 s on 16 vCPUs (AMD EPYC).", "Together these used 34 vCPU-minutes."]}}